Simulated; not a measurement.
{"formula": "BaSrAgAu", "space_group": "F-43m", "property": "relaxed structure and formation energy", "method": {"name": "r²SCAN", "program": "dft", "known_error": "On alloys and other crystals with few anions or none in our tests, it missed measured formation enthalpies by 0.05 eV per atom and volumes by 1.5% on average. Its competing phases and elements may have used any of our builds. Put on one zero, their energies agreed within 0.13 meV per atom in nine of ten, but about one magnetic run in fifty ended in another state."}, "notes": ["A learned potential took the relaxation's first steps, and DFT finished it. No distortion of lower symmetry was looked for, except any that an order of spins or orbitals brings, so the crystal may be unstable against one.", "The values with spin–orbit coupling rest on a further run, with no atom moved. All the others leave it out.", "The hull is built from a list of measured and predicted phases of these elements, in the same method. Most of those were relaxed by a learned potential and then loosely by DFT, which in a few left the potential's cell as it was.", "In our tests the cohesive energies of 22 transition metals missed by 0.4 eV per atom on average, and a compound carries its elements' errors in proportion.", "The states at the Fermi level are averaged over about 0.1 eV.", "The formation energy is relative to bcc Ba, fcc Sr (ferromagnetic in r²SCAN, unlike the real metal; the moments lower that metal by about 8 meV per Sr atom), fcc Ag and fcc Au.", "Our list of phases has no other structure of this formula, so none was compared."], "values": {"formation_energy_eV_per_atom": -0.483, "energy_above_hull_meV_per_atom": 63, "cohesive_energy_eV_per_atom": 3.01, "band_gap_eV": 0.0, "states_at_fermi_level_per_eV_per_atom": 0.74, "unenhanced_sommerfeld_coefficient_mJ_per_K2_per_mol_of_atoms": 1.75, "density_g_per_cm3": 7.16, "volume_Å3_per_atom": 30.7, "magnetic_order": "none", "formation_energy_with_spin_orbit_eV_per_atom": -0.479, "band_gap_with_spin_orbit_eV": 0.0, "states_at_fermi_level_with_spin_orbit_per_eV_per_atom": 0.69, "dimensions_of_bonding": 3, "is_polar": false, "nearest_neighbours_Å": {"Ba–Au": 3.42, "Sr–Ag": 3.42}, "neighbours": {"Ba": "4 Au at 3.42 Å, 4 Ag at 3.42 Å and 6 Sr at 3.94 Å", "Sr": "4 Ag at 3.42 Å, 4 Au at 3.42 Å and 6 Ba at 3.94 Å", "Ag": "4 Sr at 3.42 Å and 4 Ba at 3.42 Å", "Au": "4 Ba at 3.42 Å and 4 Sr at 3.42 Å"}, "shortest_distances_of_other_pairs_Å": {"Ag–Au": 3.94}, "lowest_mixture_of_other_formulas": [{"formula": "Ba2Sr3Au4", "space_group": "P2_1/c", "share_of_atoms": 0.45, "formation_energy_eV_per_atom": -0.75, "structure_is_from": "Alexandria"}, {"formula": "BaAg", "space_group": "Pnma", "share_of_atoms": 0.2, "formation_energy_eV_per_atom": -0.267, "structure_is_from": "the Materials Project"}, {"formula": "Sr2AgAu", "space_group": "Pmc2_1", "share_of_atoms": 0.2, "formation_energy_eV_per_atom": -0.56, "structure_is_from": "OQMD"}, {"formula": "BaAg2", "space_group": "P6/mmm", "share_of_atoms": 0.15, "formation_energy_eV_per_atom": -0.291, "structure_is_from": "the Materials Project"}], "energy_above_that_mixture_meV_per_atom": 63}, "structure": {"cell": {"a": 7.89}, "sites": [["Ba", "4a", 0, 0, 0], ["Sr", "4b", 0.5, 0.5, 0.5], ["Ag", "4c", 0.25, 0.25, 0.25], ["Au", "4d", 0.75, 0.75, 0.75]], "relaxed_in": "r²SCAN", "before_relaxation": {"source": "a calculated one from the Alexandria database", "space_group": "F-43m", "cell": {"a": 7.983}, "sites": [["Ba", "4a", 0, 0, 0], ["Sr", "4b", 0.5, 0.5, 0.5], ["Ag", "4c", 0.25, 0.25, 0.25], ["Au", "4d", 0.75, 0.75, 0.75]]}}, "notes_on_the_results": {"notes": ["The BaAg₂ in the mixture lies 7 meV per atom below a measured form, which is in space group Imma (COD 2009180).", "No lower state came from starting with parallel spins."]}, "run_times": {"relaxation_and_ground_state": ["The learned potential PET-MAD, first guess at the structure, which DFT may not use (4 atoms): 14 s on 4 vCPUs (AMD EPYC).", "r²SCAN single point, 4 runs (4 atoms): from 7 s (7×7×7 k-mesh, light settings) to 12 s (7×7×7 k-mesh, spin-polarised, light settings) on 4 vCPUs (Intel Xeon), summing to 39 s.", "r²SCAN relaxation, 2 runs (4 atoms, 4 steps): 15 s (7×7×7 k-mesh) and 29 s (12×12×12 k-mesh) on 4 vCPUs (Intel Xeon).", "r²SCAN single point with band energies (4 atoms, 7×7×7 k-mesh, bands at 72 k-points): 28 s on 4 vCPUs (Intel Xeon).", "r²SCAN single point with density of states (4 atoms, 11×11×11 k-mesh): 21 s on 4 vCPUs (Intel Xeon).", "r²SCAN+SOC single point with density of states (4 atoms, 11×11×11 k-mesh): 15 s on 16 vCPUs (Intel Xeon).", "Together these used 14 vCPU-minutes."]}}